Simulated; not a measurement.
{"formula": "Na2BiCl6", "space_group": "C2/m", "property": "one free layer's structure and bands, and the energy to peel it off the crystal", "method": {"name": "r²SCAN+rVV10, with HSE06 for the gap that is marked so", "program": "dft", "known_error": "Layers with moments or a Hubbard U are all but untested against measurement, and in our tests of r²SCAN+rVV10 on others its exfoliation energies lay within the wide scatter of measurements for three crystals and 35% under the one measurement for a fourth, the gaps of 11 monolayers were on average a fifth narrower than tunnelling spectra give on a substrate (which itself narrows them), and the ionisation energies of three dichalcogenides were within 0.15 eV of the usual values on a substrate, so that with the narrow gaps their affinities came out 0.4 to 0.6 eV too large, while wide-gap BN's ionisation energy was 1.5 eV too small. Those tests were all without HSE06."}, "notes": ["The layer's other figures leave out spin–orbit coupling.", "The free layer keeps the order of spins that it has within the crystal, and no other was tried.", "The shortest contact between the crystal's layers is Cl–Cl.", "The layer was relaxed with about 14 Å of vacuum between its images, keeping its symmetry, and wasn't tested for distortions or unstable vibrations. Its cell is converged to about 0.3% by its stress, with any steps made between relaxations in fixed cells.", "The space group and the ground state are the bulk crystal's, as are the sizes of the errors in the later notes, though their warnings about the method hold for the layer too.", "The remaining notes are on the crystal's structure and ground state.", "r²SCAN+rVV10 can choose the wrong magnetic order, or give one to a crystal that really has none."], "caution": "Some of these results are doubtful; see the notes after them.", "structure": {"free_layer": {"layer_group_in_its_standard_setting": "p-31m", "cell": {"a": 6.906, "b": 6.906, "gamma": 120.0}, "columns": ["element", "x", "y", "height_Å", "moment_within_its_sphere_μB"], "atoms": [["Na", 0.3333, 0.6667, 0.0, 0.0], ["Na", 0.6667, 0.3333, 0.0, 0.0], ["Bi", 0.0, 0.0, 0.0, 0.13], ["Cl", 0.0, 0.6868, -1.47, 0.12], ["Cl", 0.3132, 0.3132, -1.47, 0.12], ["Cl", 0.6868, 0.0, -1.47, 0.12], ["Cl", 0.0, 0.3132, 1.47, 0.12], ["Cl", 0.3132, 0.0, 1.47, 0.12], ["Cl", 0.6868, 0.6868, 1.47, 0.12]], "relaxed_in": "r²SCAN+rVV10"}, "bulk_crystal": {"cell": {"a": 6.92, "b": 11.994, "c": 6.23, "beta": 111.36}, "sites": [["Na", "4g", 0, 0.3325, 0], ["Bi", "2a", 0, 0, 0], ["Cl", "4i", 0.2346, 0, 0.7533], ["Cl", "8j", 0.2388, 0.1571, 0.2538]], "relaxed_in": "r²SCAN+rVV10", "starting_structure": "a calculated one from the Alexandria database"}}, "values": {"exfoliation_energy_meV_per_Å2": 9.7, "exfoliation_energy_meV_per_atom": 45, "layer_band_gap_eV": 0.4, "layer_gap_is_direct": false, "layer_least_direct_gap_within_one_spin_eV": 1.32, "layer_valence_top_at": "a point 0.6 of the way from Γ to M", "layer_conduction_bottom_at": "Γ", "layer_band_gap_hse06_eV": 0.93, "layer_band_gap_with_spin_orbit_eV": 0.4, "layer_ionisation_energy_eV": 7.71, "layer_electron_affinity_eV": 7.31, "layer_magnetic_order": "ferromagnetic", "layer_net_moment_μB_per_formula_unit": 1.0, "layer_thickness_between_outermost_nuclei_Å": 2.94, "layer_strain_when_freed_percent": {"least": -0.3, "greatest": -0.2}, "layer_spacing_in_the_crystal_Å": 5.8, "shortest_contact_between_layers_Å": 3.61}, "ground_state": {"method": "r²SCAN+rVV10", "program": "dft", "energy_above_hull_meV_per_atom": 61, "magnetic_order": "ferromagnetic", "kind_of_order_is_decided_in_this_method": false}, "notes_on_the_results": {"notes": ["The edges of the layer's gap belong to opposite spins.", "Where the edges lie is less sure than the gap, since other valleys may come close.", "In HSE06, by the DFT code, at the same positions and without spin–orbit coupling, the layer's gap is 0.93 eV. The crystal's gap in HSE06 is 0.59 eV.", "In the DFT code's r²SCAN+rVV10, the layer's gap is 0.40 eV with spin–orbit coupling and 0.40 eV without. The gaps alone don't show whether it has inverted the bands. The run with the coupling was started with the spins along the layer's normal.", "The remaining notes are on the crystal's structure and ground state.", "The crystal's relaxation began in space group P-1 with 9 atoms in the primitive cell, and ended within 0.03 Å of the higher symmetry of space group C2/m.", "The magnetic order is undecided, since a rougher run with opposed spins, which are slight within the atomic spheres, ended near or below parallel spins and wasn't followed up.", "In r²SCAN+rVV10, a gap as narrow as this crystal's is often half the real one, or less.", "By the formula's charges, its Bi has a partly filled s shell, so in the real crystal those ions may split into two valences, and have no moments. In our tests the lowest forms of BaBiO₃, SrBiO₃ and BiO₂ had two Bi sites and no moments."]}, "run_times": {"this_property": ["r²SCAN+rVV10 single point, 9 runs (9 atoms, spin-polarised): from 22 s to 88 s (both of those: 768 k-points) on 16 vCPUs, summing to 5.4 min.", "r²SCAN+rVV10 single point (9 atoms, 25 k-points, spin-polarised, cell with vacuum): 17 s on 4 vCPUs (Intel Xeon).", "r²SCAN+rVV10 relaxation in a fixed cell, 4 runs (9 atoms, 64 k-points, spin-polarised, cell with vacuum, 4 steps): 11 to 42 s each on 16 vCPUs, summing to 86 s.", "r²SCAN+rVV10 single point with band energies, 5 runs (9 atoms, spin-polarised, cell with vacuum): from 7 s (32 k-points, bands at 14 k-points) to 15 s (25 k-points, bands at 105 k-points) on 16 vCPUs (AMD EPYC), summing to 49 s.", "HSE06 single point with band energies, 2 runs (9 atoms, spin-polarised): 35 s (36 k-points, bands at 3 k-points) and 53 s (12 k-points, bands at 7 k-points, cell with vacuum) on 16 vCPUs (Intel Xeon).", "r²SCAN+rVV10+SOC single point with band energies, 2 runs (9 atoms, 32 k-points, cell with vacuum): 8 s (with a search for the band edges over many further k-points) and 25 s (bands at 14 k-points) on 16 vCPUs.", "Together these used 2.6 vCPU-hours."]}}